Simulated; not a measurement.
{"formula": "La3O3Se", "space_group": "R-3", "property": "elastic stiffness", "method": {"name": "r²SCAN, from the stresses under strains of about 1% with the atoms relaxed, at 0 K", "program": "dft", "known_error": "In our tests of r²SCAN on semiconductors and insulators without moments, the bulk modulus was typically 6% from the measured one (167 crystals), and the shear modulus 4%, mostly too high (57). The strained cells have tetrahedra with Blöchl's correction."}, "notes": ["The constants are the independent ones, in Voigt's notation, with x along a and y in the plane of a and b.", "The first three moduli are a polycrystal's, as Hill's means of Reuss's and Voigt's bounds, and they give the sound speeds and the Debye temperature. The hydrostatic bulk modulus is a single crystal's, in the limit of zero pressure. The minimum conductivity is Cahill's estimate of what vibrations alone would carry in the same solid fully disordered, at high temperature, and isn't the crystal's.", "An elastically stable crystal can still have unstable vibrations."], "caution": "The crystal's structure or ground state is in some doubt; see the notes after the results.", "values": {"bulk_modulus_GPa": 84.0, "shear_modulus_GPa": 43.2, "young_modulus_GPa": 111, "poisson_ratio": 0.28, "elastically_stable": true, "elastic_constants_GPa": {"C11": 143, "C12": 65.8, "C13": 52.8, "C33": 130, "C44": 48.9, "C14": 0.1, "C15": -4.3}, "density_g_per_cm3": 5.88, "hydrostatic_bulk_modulus_GPa": 83.7, "bulk_modulus_bounds_GPa": [83.7, 84.3], "shear_modulus_bounds_GPa": [42.7, 43.6], "universal_anisotropy_index": 0.11, "bulk_over_shear_modulus": 1.95, "young_moduli_along_x_y_z_GPa": [105, 105, 103], "linear_compressibilities_along_x_y_z_per_TPa": [3.57, 3.57, 4.81], "longitudinal_sound_speed_km_per_s": 4.91, "transverse_sound_speed_km_per_s": 2.71, "mean_sound_speed_km_per_s": 3.02, "debye_temperature_K": 321, "minimum_lattice_thermal_conductivity_W_per_m_K": 0.73}, "structure": {"cell": {"a": 7.055, "c": 21.387}, "sites": [["La", "18f", -0.0001, 0.331, 0.4043], ["O", "18f", 0.0001, 0.3335, 0.2915], ["Se", "6c", 0, 0, 0.1667]], "relaxed_in": "r²SCAN", "starting_structure": "a calculated one from the Alexandria database"}, "ground_state": {"method": "r²SCAN", "program": "dft", "energy_above_hull_meV_per_atom": 24, "magnetic_order": "none"}, "notes_on_the_results": {"notes": ["The remaining notes are on the crystal's structure and ground state.", "In r²SCAN, a gap as narrow as this crystal's is often half the real one, or less."]}, "run_times": {"this_property": ["r²SCAN relaxation in a fixed cell for the elastic constants, 3 runs (14 atoms, 10×10×10 k-mesh, 4 steps): 86 s to 3.2 min each on 16 vCPUs, summing to 6.4 min.", "r²SCAN relaxation in a fixed cell for the elastic constants (14 atoms, 10×10×10 k-mesh, 4 steps): 6 s on one H100 GPU.", "Together these used 1.7 vCPU-hours and 6 s of an H100."]}}